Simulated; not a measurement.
{"formula": "Ba2Mg3Zn6", "space_group": "Cmmm", "property": "relaxed structure and formation energy", "method": {"name": "r²SCAN", "program": "dft", "known_error": "On alloys and other crystals with few anions or none in our tests, it missed measured formation enthalpies by 0.05 eV per atom and volumes by 1.5% on average. Its competing phases and elements may have used any of our builds. Put on one zero, their energies agreed within 0.13 meV per atom in nine of ten, but about one magnetic run in fifty ended in another state."}, "notes": ["A learned potential took the relaxation's first steps, and DFT finished it. No distortion of lower symmetry was looked for, except any that an order of spins or orbitals brings, so the crystal may be unstable against one.", "The hull is built from a list of measured and predicted phases of these elements, in the same method. Most of those were relaxed by a learned potential and then loosely by DFT, which in a few left the potential's cell as it was.", "The states at the Fermi level are averaged over about 0.1 eV.", "A label such as Mg1 counts that element's sites, in the structure's order.", "The formation energy is relative to bcc Ba, hcp Mg and hcp Zn.", "Our list of phases has no other structure of this formula, so none was compared."], "structure": {"cell": {"a": 9.912, "b": 12.174, "c": 4.592}, "sites": [["Ba", "4i", 0, 0.2134, 0], ["Mg", "2c", 0.5, 0, 0.5], ["Mg", "4g", 0.2947, 0, 0], ["Zn", "4h", 0.1229, 0, 0.5], ["Zn", "8q", 0.2156, 0.3474, 0.5]], "relaxed_in": "r²SCAN", "before_relaxation": {"source": "a calculated one from the Alexandria database", "space_group": "Cmmm", "cell": {"a": 10.13, "b": 12.348, "c": 4.527}, "sites": [["Ba", "4i", 0, 0.2136, 0], ["Mg", "2c", 0.5, 0, 0.5], ["Mg", "4g", 0.2943, 0, 0], ["Zn", "4h", 0.1216, 0, 0.5], ["Zn", "8q", 0.2135, 0.3471, 0.5]]}}, "values": {"formation_energy_eV_per_atom": -0.145, "energy_above_hull_meV_per_atom": 55, "cohesive_energy_eV_per_atom": 1.79, "band_gap_eV": 0.0, "states_at_fermi_level_per_eV_per_atom": 0.58, "unenhanced_sommerfeld_coefficient_mJ_per_K2_per_mol_of_atoms": 1.36, "density_g_per_cm3": 4.43, "volume_Å3_per_atom": 25.19, "magnetic_order": "none", "dimensions_of_bonding": 3, "is_polar": false, "nearest_neighbours_Å": {"Zn–Zn": 2.44, "Mg–Zn": 2.83, "Ba–Zn": 3.53}, "neighbours": {"Ba": "12 Zn (4 at 3.53, 4 at 3.68 and 4 at 3.71 Å) and 4 Mg (2 at 3.91 and 2 at 4.04 Å)", "Mg1": "4 Zn at 2.83 Å and 4 Mg at 3.07 Å", "Mg2": "6 Zn (2 at 2.86 and 4 at 2.96 Å), 2 Mg at 3.07 Å and 4 Ba (2 at 3.91 and 2 at 4.04 Å)", "Zn1": "3 Zn (1 at 2.44 and 2 at 2.45 Å), 2 Mg at 2.86 Å and 4 Ba at 3.68 Å", "Zn2": "2 Zn at 2.45 and 2.47 Å (123° apart), 3 Mg (1 at 2.83 and 2 at 2.96 Å) and 4 Ba (2 at 3.53 and 2 at 3.71 Å)"}, "lowest_mixture_of_other_formulas": [{"formula": "BaZn5", "space_group": "Cmcm", "share_of_atoms": 0.615, "formation_energy_eV_per_atom": -0.26, "structure_is_from": "the Materials Project"}, {"formula": "BaMg9Zn2", "space_group": "I4_1/amd", "share_of_atoms": 0.196, "formation_energy_eV_per_atom": -0.113, "structure_is_from": "Alexandria"}, {"formula": "BaMg2", "space_group": "P6_3/mmc", "share_of_atoms": 0.189, "formation_energy_eV_per_atom": -0.097, "structure_is_from": "the Materials Project"}], "energy_above_that_mixture_meV_per_atom": 55}, "notes_on_the_results": {"notes": ["No lower state came from starting with parallel spins."]}, "run_times": {"relaxation_and_ground_state": ["The learned potential PET-MAD, first guess at the structure, which DFT may not use (11 atoms): 14 s on 4 vCPUs (AMD EPYC).", "r²SCAN single point, 5 runs (11 atoms): from 13 s (120 k-points, light settings) to 27 s (120 k-points, spin-polarised, light settings) on 4 vCPUs (AMD EPYC), summing to 1.7 min.", "r²SCAN relaxation, 2 runs (11 atoms): 10 s (128 k-points, 5 steps) and 24 s (336 k-points, 8 steps) on 16 vCPUs (AMD EPYC).", "r²SCAN single point with band energies (11 atoms, 168 k-points, bands at 166 k-points): 12 s on 16 vCPUs (AMD EPYC).", "Together these used 20 vCPU-minutes."]}}